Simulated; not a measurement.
{"formula": "SbSI", "space_group": "Pnma", "property": "an insulator's onset of absorption, refractive index and limiting solar efficiency", "method": {"name": "an absorption spectrum, starting from the crystal as relaxed in r²SCAN+rVV10", "program": "dft", "settings": {"gap": "G0W0", "wavelength": 589, "thickness": 500}, "run_in": "r²SCAN+rVV10", "by_quantity": ["optical gap: r²SCAN+rVV10 with independent particles and G₀W₀'s gap, where absorption reaches 1 per μm; by direct transitions alone, 0.12 eV above the indirect gap", "band gap: G₀W₀ from r²SCAN", "birefringence: r²SCAN+rVV10 with independent particles and G₀W₀'s gap, at 589 nm; in size", "birefringence: r²SCAN+rVV10 with independent particles and G₀W₀'s gap, at long wavelengths; in size", "electronic permittivity: r²SCAN+rVV10 with independent particles and G₀W₀'s gap; a mean over directions", "refractive index: r²SCAN+rVV10 with independent particles and G₀W₀'s gap, at 589 nm; a mean over directions", "refractive index: r²SCAN+rVV10 with independent particles and G₀W₀'s gap, at long wavelengths; a mean over directions"], "in_general": "Direct transitions are summed as independent particles, usually on r²SCAN's bands, and all are moved by one shift, to the chosen method's least direct gap. Excitons, local fields, phonons and spin–orbit coupling are left out. Abbe numbers are typically a quarter too high, and absorption near the edge is often only half the measured. The DFT code gives the shifted dielectric function and the gap's transitions, from few k-points, since it interpolates by k·p theory. Our own scripts work out the absorption, indices, Kane energy and a film's limiting efficiency under NREL's ASTM G173 spectrum.", "caveats": ["A shift to G₀W₀'s gap, with no excitons to draw the absorption back down, tends to make the index and its dispersion too low, most where the gap is wide."]}, "notes": ["Local fields would lower the index and the absorption most for light polarised perpendicular to its chains. If p, d or f levels of Sb and I form a band edge, spin–orbit coupling mixes them, which can brighten a weak or forbidden transition, though not one that parity forbids, and can shrink the spread between polarisations.", "A shift to G₀W₀'s gap, with no excitons to draw the absorption back down, tends to make the index and its dispersion too low, most where the gap is wide. Our tests of the index and the Abbe number were with HSE06's gap."], "values": {"photon_energy_at_which_absorption_reaches_1_per_μm_in_eV": "2.6 (by direct transitions alone, 0.12 eV above the indirect gap)", "height_of_the_onset_of_absorption_above_the_band_gap_in_eV": 0.12, "Kane_energy_of_the_transition_across_the_least_direct_gap_in_eV": 0.27, "spread_of_the_onset_of_absorption_between_polarisations_in_eV": 0.12, "absorption_coefficient_at_589_nm_in_per_μm": 0, "limiting_solar_efficiency_of_a_film_500_nm_thick_in_%": 10.2, "refractive_index_at_589_nm": 3.47, "refractive_index_at_589_nm_if_that_lies_below_the_direct_gap": 3.47, "long-wave_refractive_index_by_independent_particles": 3.02, "electronic_permittivity_by_independent_particles": 9.15, "birefringence_at_589_nm": 0.889, "birefringence_at_589_nm_if_that_lies_below_the_direct_gap": 0.889, "long-wave_birefringence_by_independent_particles": 0.601, "Abbe_number": null, "band_gap_by_G₀W₀_to_which_the_spectrum_is_moved_in_eV": 2.48}, "structure": {"cell": {"a": 8.633, "b": 4.087, "c": 10.227}, "sites": [["Sb", "4c", 0.1176, 0.25, 0.1238], ["S", "4c", 0.346, 0.25, 0.4548], ["I", "4c", 0.0088, 0.25, 0.6731]], "relaxed_in": "r²SCAN+rVV10", "starting_structure": "a measured one from the Crystallography Open Database"}, "notes_on_the_results": {"notes": ["Optical spectrum by independent particles, in the DFT code with r²SCAN+rVV10, without excitons, local fields, phonons or spin–orbit coupling. Every transition is moved up by 0.61 eV, which makes the least direct gap the same as in G₀W₀ from r²SCAN, 2.57 eV. The band gap in G₀W₀ from r²SCAN is 2.48 eV, and without phonons nothing is absorbed between the two.", "The transition across r²SCAN+rVV10's least direct gap, at a point near k = (0.25, 0, 0.38), is weak: its Kane energy 2|p|²/m is 0.27 eV, as a mean over polarisations (0.19 along a, 0.00 along b and 0.61 along c). The first one at that point whose mean Kane energy is 1 eV or more lies 0.13 eV higher.", "Averaged over polarisations, absorption reaches 1 per μm (10⁴ cm⁻¹) at 2.60 eV, which is 0.12 eV above the band gap of 2.48 eV, and 10 per μm at 2.76 eV. At 589 nm (2.10 eV) there is none.", "Some polarisation reaches 1 per μm at 2.58 eV, and at 2.70 eV all of them do, a spread of 0.12 eV. By axis, it is first reached at 2.64 eV along a, 2.70 eV along b and 2.58 eV along c.", "Up to 10 eV, the mean ε₂ has a peak of 16 at 3.5 eV.", "With the ions held, the mean permittivity is 9.15 in the static limit, for a long-wave index of 3.02 and a birefringence of 0.601. At 589 nm the mean refractive index is 3.47 (2.96 along a, 3.85 along b and 3.54 along c), with a birefringence of 0.889. The mean index rises by 0.5976 from 656 to 486 nm, for an Abbe number of 4.1, which doesn't count, since the crystal absorbs at or near those wavelengths.", "Sunlight (AM1.5G) offers 6.5 mA/cm² above the band gap of 2.48 eV, of which a film 500 nm thick on a mirror, with no reflection at its front, absorbs 5.1 by direct transitions. With only the radiative loss of a perfect absorber with that gap, the film's efficiency would be 10.2%."]}, "run_times": {"this_calculation": ["G₀W₀@r²SCAN quasiparticle energies with their ground state, 4 runs (12 atoms): from 2.1 min (2 k-points, 895 bands, 100 eV screening cutoff) to 15 min (2 k-points, 1,825 bands, 165 eV screening cutoff) on 4 vCPUs, summing to 35 min.", "G₀W₀@r²SCAN quasiparticle energies with their ground state, 2 runs (12 atoms): 7.2 min (20 k-points, 895 bands, 100 eV screening cutoff) and 41 min (2 k-points, 3,523 bands, 260 eV screening cutoff) on 16 vCPUs.", "r²SCAN+rVV10 single point with band energies (12 atoms, 36 k-points, bands at 8 k-points): 11 s on 4 vCPUs (AMD EPYC).", "r²SCAN+rVV10 single point with independent-particle optics, 2 runs (12 atoms, 60 k-points): 41 s (1 k-point for the optics, 23 empty bands) and 6.3 min (64 empty bands) on 4 vCPUs.", "Together these used 16 vCPU-hours."]}}